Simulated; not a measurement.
{"formula": "KTi5Se8", "space_group": "C2/m", "property": "a calculation that gave no result", "of": {"calculation": "small strains"}, "method": {"name": "small strains, for the crystal as relaxed in r²SCAN", "program": "The DFT code for the ground state"}, "notes": ["The remaining notes are on the crystal's structure and ground state.", "Without a U, r²SCAN can turn an insulating sulfide or selenide with moments into a metal, as r²SCAN did GaV₄S₈ in our tests, though most such metals had no gap in HSE06 either.", "r²SCAN can give a metal moments that are too large, or that the real one lacks, and can choose the wrong order."], "caution": "The crystal's structure or ground state is in some doubt; see the notes after the results.", "structure": {"cell": {"a": 18.976, "b": 3.656, "c": 9.149, "beta": 104.54}, "sites": [["K", "2a", 0, 0, 0], ["Ti", "2d", 0, 0.5, 0.5], ["Ti", "4i", 0.1545, 0, 0.491], ["Ti", "4i", 0.2088, 0, 0.8522], ["Se", "4i", 0.0737, 0, 0.6704], ["Se", "4i", 0.26, 0, 0.339], ["Se", "4i", 0.3388, 0, 0.0036], ["Se", "4i", 0.4135, 0, 0.6815]], "relaxed_in": "r²SCAN", "starting_structure": "a calculated one from the Materials Project"}, "ground_state": {"method": "r²SCAN", "program": "dft", "energy_above_hull_meV_per_atom": 0, "magnetic_order": "antiferromagnetic", "kind_of_order_is_decided_in_this_method": false}, "notes_on_the_results": {"notes": ["A strained cell's calculation didn't finish.", "The remaining notes are on the crystal's structure and ground state.", "The magnetic order is undecided, since the lowest states are too close to rank with confidence."]}, "run_times": {"this_calculation": ["r²SCAN relaxation in a fixed cell for the elastic constants, out of memory (28 atoms, 13×13×13 k-mesh, spin-polarised): 46 s on 16 vCPUs (AMD EPYC)."]}}